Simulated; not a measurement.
{"formula": "BaCa2Ti2H14", "space_group": "I4/mmm", "property": "effective masses", "method": {"name": "r²SCAN without spin–orbit coupling or phonons, as the bare bands' conductivity masses, averaged over each edge's carriers at 300 K", "program": "The DFT code and BoltzTraP2 26.3.1", "known_error": "In our tests against HSE06 with spin–orbit coupling, r²SCAN's mean masses were 8% off for the electrons of 12 semiconductors and 13% off for the holes of nine, which were mostly too light."}, "notes": ["A carrier's mass is the harmonic mean over directions.", "The distance to the next band is the least at one k-point, among the states within 0.1 eV of the edge.", "Values are capped at 50 mₑ. A heavier mass is only rough, and the interpolation's noise can make it far too light.", "Coordinates of k are in the reciprocal axes of the conventional cell.", "The remaining notes are on the crystal's structure and ground state.", "The gap in r²SCAN is typically 20 to 30% too narrow, by our tests."], "values": {"electron_mass_mₑ": 1.2, "electron_masses_by_direction_mₑ": {"in the ab plane": 1.3, "along c": 1.1}, "electron_density_of_states_mass_mₑ": 1.1, "effective_density_of_conduction_states_at_300_K_per_cm3": 3e+19, "conduction_bottom_at": "Γ", "distance_to_the_next_conduction_band_eV": 1.26, "hole_mass_mₑ": 1.5, "hole_masses_by_direction_mₑ": {"in the ab plane": 0.97, "along c": "over 50"}, "hole_density_of_states_mass_mₑ": 3.3, "effective_density_of_valence_states_at_300_K_per_cm3": 1.5e+20, "valence_top_at": "zone-boundary point k = (0.5, 0.5, 0.5)", "distance_to_the_next_valence_band_eV": 0.74}, "structure": {"cell": {"a": 5.191, "c": 13.646}, "sites": [["Ba", "2a", 0, 0, 0], ["Ca", "4d", 0, 0.5, 0.25], ["Ti", "4e", 0, 0, 0.4039], ["H", "4e", 0, 0, 0.2703], ["H", "8j", 0.2392, 0.5, 0], ["H", "16m", 0.2345, 0.2345, 0.3585]], "relaxed_in": "r²SCAN", "starting_structure": "a calculated one from the Open Quantum Materials Database"}, "ground_state": {"method": "r²SCAN", "program": "dft", "energy_above_hull_meV_per_atom": 0, "magnetic_order": "none"}, "notes_on_the_results": {"notes": ["Holes, whose edge lies at the zone-boundary point k = (0.5, 0.5, 0.5): 0.97 mₑ in the ab plane and over 100000 along c, with a harmonic mean of 1.46. Their density-of-states mass, with all bands and valleys, is 3.32 mₑ. At the edge's own wavevector, the next band lies 0.86 eV lower. Among the states within 0.1 eV of the edge, that vertical distance falls to about 0.74 eV."]}, "run_times": {"this_property": ["r²SCAN single point with band energies, 2 runs (19 atoms, 75 k-points): 6 s (bands at 1 k-point) and 8 s (bands at 34 k-points) on 4 vCPUs (AMD EPYC).", "r²SCAN single point with band energies, 4 runs (19 atoms, 75 k-points): from 7 s (bands at 111 k-points) to 9 s (bands at 320 k-points) on 16 vCPUs (AMD EPYC), summing to 30 s.", "BoltzTraP2, band interpolation and Boltzmann transport (19 atoms, 2 bands, 252 irreducible k-points): 4 s on 4 vCPUs (AMD EPYC).", "Together these used 9.2 vCPU-minutes."]}}